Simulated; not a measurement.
{"formula": "HfN", "space_group": "Fm-3m", "property": "dilute substitutional solute", "of": {"solute": "P"}, "method": {"name": "r²SCAN supercell, relaxed in a fixed cell and corrected for its strain", "program": "dft", "known_error": "In pure non-magnetic metals, plain r²SCAN missed 22 measured heats of solution by 0.13 eV on average and up to 0.5, 32 changes of volume by 0.6 Å³ and up to 3.8, with transition metals' the worst, and 18 bindings with a vacancy by 0.07 eV and up to 0.2, and all three heats at saturation were 0.3 to 0.7 eV too high; no compound was checked."}, "notes": ["One atom of P took the place of one of N or Hf in a supercell of 54 atoms that repeats every 9.6 Å, and the atoms were relaxed in the fixed cell. Each of two unlike sites was calculated.", "No site between the atoms was calculated. Each relaxation kept its starting symmetry, so a lower form with less would have been missed. Zero-point motion and the entropy of vibrations are left out.", "The values leave out spin–orbit coupling.", "The remaining notes are on the crystal's structure and ground state.", "A real form can lie above another if it is made at high pressure or temperature. DFT can also misrank two forms, as r²SCAN puts rutile above anatase, and hcp Co above bcc."], "caution": "Some of these results are doubtful; see the notes after them.", "values": {"replaces": "N", "heat_of_solution_from_its_element_eV": 0.29, "chemical_potential_of_the_replaced_atom_for_that_heat_from_its_element_eV": -3.23, "heat_of_solution_at_saturation_eV": 2.64, "change_of_volume_Å3_per_solute_atom": 12.0}, "structure": {"cell": {"a": 4.525}, "sites": [["Hf", "4a", 0, 0, 0], ["N", "4b", 0.5, 0.5, 0.5]], "relaxed_in": "r²SCAN", "starting_structure": "a measured one from the Crystallography Open Database"}, "ground_state": {"method": "r²SCAN", "program": "dft", "energy_above_hull_meV_per_atom": 39, "magnetic_order": "none"}, "notes_on_the_results": {"notes": ["Its heat of solution on N is 0.29 eV, counted from black P (space group Cmce; measured enthalpies usually start from red P or else from white P, which lies higher). That is for the growth of the host that favours the solute most, with a chemical potential, counted from the element at 0 K, of −3.23 eV for N, in equilibrium with solid Hf₃N₂ from the Materials Project. It would be 5.98 eV on Hf, in the growth that favours each. So those differences aren't site preferences. In a growth in which the host is poorest in N, the P prefers the site of N to that of Hf by 6.33 eV. In a growth in which the host is poorest in Hf, the P prefers the site of N to that of Hf by 5.06 eV. At saturation the heat on N is 2.64 eV, with chemical potentials, counted from the elements at 0 K, of −1.72 eV for P and −2.60 eV for N, in equilibrium with solid HfP from the Materials Project. The higher that is, the less dissolves.", "Relaxing moves the nearest atoms: 6 Hf by 0.12 Å outwards on average. By the cell's stress and the host's bulk modulus, each atom of P would swell the crystal by 12.0 Å³, or 104% of a mean atom's volume. For the fixed cell's strain, 0.13 eV has been taken off its energy there. For so large a misfit, larger cells changed the heats by up to 0.2 eV in our tests. No moment was put on the solute.", "The remaining notes are on the crystal's structure and ground state.", "The crystal lies 39 meV per atom above another structure of this formula, one from OQMD in space group P6_3/mmc."]}, "run_times": {"this_property": ["Choice of a supercell: 3 s on 16 vCPUs (AMD EPYC).", "r²SCAN single point, 3 runs (2 atoms, 18×18×18 k-mesh): 5 to 7 s each on 4 vCPUs (AMD EPYC), summing to 17 s.", "r²SCAN single point, 2 runs (54 atoms, 6×6×6 k-mesh): 32 to 50 s each on 16 vCPUs (AMD EPYC).", "r²SCAN relaxation in a fixed cell, 4 runs (54 atoms, 3×3×3 k-mesh): from 15 s (4 steps) to 19 s (5 steps) on 16 vCPUs (AMD EPYC), summing to 70 s.", "Together these used 42 vCPU-minutes.", "Its runs, timed or not, include those on the perfect crystal, but not any shared ones behind its elements' energies and its competing phases."]}}